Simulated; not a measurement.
{"formula": "HgSnGeO5", "space_group": "C2/c", "property": "effective masses", "method": {"name": "r²SCAN without spin–orbit coupling or phonons, as the bare bands' conductivity masses, averaged over each edge's carriers at 300 K", "program": "The DFT code and BoltzTraP2 26.3.1", "known_error": "We have no test on bands as narrow as its holes', whose masses depend strongly on the functional, and whose real carriers often hop as small polarons, while in our tests the electrons' masses of 12 semiconductors were 8% off HSE06's."}, "notes": ["A carrier's mass is the harmonic mean over directions.", "The distance to the next band is the least at one k-point, among the states within 0.1 eV of the edge.", "Spin–orbit coupling on its heavy atoms can change the masses markedly.", "Coordinates of k are in the reciprocal axes of the conventional cell.", "The remaining notes are on the crystal's structure and ground state.", "The gap of an oxide of Zn, Cd, In or tetravalent Sn in r²SCAN is often half the real one."], "caution": "Some of these results are doubtful; see the notes after them.", "values": {"electron_mass_mₑ": 0.29, "electron_masses_by_direction_mₑ": {"along b": 0.24, "at 10° from [101]": 0.29, "at 7° from [10−1]": 0.35}, "electron_density_of_states_mass_mₑ": 0.29, "effective_density_of_conduction_states_at_300_K_per_cm3": 3.9e+18, "conduction_bottom_at": "Γ", "distance_to_the_next_conduction_band_eV": 2.78, "hole_mass_mₑ": 5.5, "hole_masses_by_direction_mₑ": {"at 5° from the normal to the bc plane": 3.4, "along b": 7.8, "at 5° from c": 8.3}, "hole_density_of_states_mass_mₑ": 12, "effective_density_of_valence_states_at_300_K_per_cm3": 1e+21, "valence_top_at": "near k = (0.35, 0.72, −0.18)", "distance_to_the_next_valence_band_eV": 0.01}, "structure": {"cell": {"a": 7.115, "b": 8.881, "c": 7.522, "beta": 115.77}, "sites": [["Hg", "4e", 0, 0.3274, 0.25], ["Sn", "4a", 0, 0, 0], ["Ge", "4e", 0, 0.6762, 0.25], ["O", "4e", 0, 0.0856, 0.25], ["O", "8f", 0.0923, 0.2127, 0.6135], ["O", "8f", 0.185, 0.4538, 0.9059]], "relaxed_in": "r²SCAN", "starting_structure": "a calculated one from the Alexandria database"}, "ground_state": {"method": "r²SCAN", "program": "dft", "energy_above_hull_meV_per_atom": 14, "magnetic_order": "none"}, "notes_on_the_results": {"notes": ["HSE06 puts the valence top near k = (0.2, 1, 0), so the holes' masses may differ from these."]}, "run_times": {"this_property": ["r²SCAN single point with band energies, 5 runs (16 atoms, 45 k-points): from 9 s (bands at 320 k-points) to 30 s (bands at 290 k-points) on 16 vCPUs, summing to 83 s.", "r²SCAN single point with band energies (16 atoms, 45 k-points, bands at 1 k-point): 10 s on 4 vCPUs (Intel Xeon).", "BoltzTraP2, band interpolation and Boltzmann transport (16 atoms, 6 bands, 478 irreducible k-points): 7 s on 4 vCPUs (AMD EPYC).", "Together these used 23 vCPU-minutes."]}}